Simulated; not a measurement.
{"formula": "Au2GaSb", "space_group": "R3m", "property": "optical response and colour of a metal", "method": {"name": "r²SCAN", "program": "dft", "known_error": "In our tests on 21 metals, its reflectance near 633 nm missed the measured one by 4 percentage points in the median, but by 19 to 28 in copper, TiN and AuAl₂, and in an earlier test by 38 in VN."}, "notes": ["The spectrum is that of independent particles, without local fields or spin–orbit coupling. The free electrons' damping isn't calculated, but taken as 0.1 eV. The transitions between bands are smeared by 0.1 eV, and their lifetimes, which would smooth peaks and dips, are left out.", "A reflectance is a flat surface's at normal incidence, and the colour is that of its mirror reflection in daylight. They and ε are means over polarisations. The film is free-standing and has that mean ε, and the sunlight is AM1.5G. The sphere is far smaller than the wavelength, and a value for a range is a mean over photon energy.", "r²SCAN puts the filled d bands of Au too high, so any transitions from them begin too low, in a true metal by some tenths of an eV.", "The lowest plasmon is taken as the first energy at which ε₁ rises through zero with an ε₂ under 2, or under 5 if that zero is sharp. The strongest peak of energy loss can lie far higher. Over 8 eV ε₁ often grazes zero, so the plasmon can be many eV wide, and another zero could have counted. Its energy hasn't been tested against measurement."], "structure": {"cell": {"a": 3.931, "c": 19.135}, "sites": [["Au", "3a", 0, 0, 0], ["Au", "3a", 0, 0, 0.1481], ["Ga", "3a", 0, 0, 0.4049], ["Sb", "3a", 0, 0, 0.576]], "relaxed_in": "r²SCAN", "starting_structure": "a calculated one from the Alexandria database"}, "values": {"unscreened_plasma_energy_of_free_electrons_eV": 7.13, "least_unscreened_plasma_energy_over_polarisations_eV": 6.77, "polarisation_of_plasmon_and_onset": "none, as they are those of the mean ε", "lowest_plasmon_eV": 10.66, "interband_onset_eV": null, "reflectance_percent": {"450 nm": 73, "550 nm": 76, "633 nm": 77, "650 nm": 78}, "permittivity_at_633_nm": {"ε1": -22, "ε2": 24}, "interband_ε2": {"0.5 eV": 37, "0.75 eV": 45, "1 eV": 51, "1.25 eV": 54, "1.5 eV": 50, "2 eV": 23, "3 eV": 10, "5 eV": 4.0}, "plasmonic_quality_−ε1/ε2_at_633_nm": 0.94, "colour_CIELAB": {"L*": 90, "a*": -1, "b*": 2, "C*": 2}, "sunlight_absorbed_by_an_opaque_piece_percent": 24, "daylight_through_a_10_nm_film_percent": 16, "width_of_hyperbolic_range_eV": 0.0, "absorption_of_a_small_sphere_in_water_um2_per_um3": {"400 to 700 nm": 11, "700 to 1350 nm": 2.4}, "mean_interband_ε2_from_800_to_2500_nm": 49}, "ground_state": {"method": "r²SCAN", "program": "dft", "energy_above_hull_meV_per_atom": 69, "magnetic_order": "none"}, "notes_on_the_results": {"notes": ["The free electrons' plasma energy is 7.13 eV (7.3 across c and 6.8 along c). With the transitions between bands, the lowest plasmon lies at 10.66 eV, where the mean ε₁ rises through zero and ε₂, with the free electrons' part, is 1.5.", "Up to 8 eV, the mean ε₂ of the transitions between bands has a local peak of 57 at 1.3 eV. It is already over 1 at 0.3 eV, the lowest energy that is looked at, so no onset is given. A clear window, in which it stays under 1 just above the plasmon, is looked for only where the plasmon lies under 5 eV.", "At 633 nm, depending on the polarisation, it reflects 78% across c and 75% along c, a contrast of 2 points by the unrounded values.", "The absorption of a small sphere of it in water has no strong, clear peak between 0.5 and 5 eV, but rises to 125 μm² per μm³ by 5 eV. The sphere's plasmon needs ε₁ near −3.5 and a small ε₂."]}, "run_times": {"this_property": ["r²SCAN single point with independent-particle optics (4 atoms, 864 k-points, 60 bands, k·p interpolation between the k-points): 46 s on 4 vCPUs (AMD EPYC)."]}}